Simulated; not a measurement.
{"formula": "K3Nb2AsSe11", "space_group": "Cc", "property": "the band gap as a Kohn–Sham gap plus an explicit derivative discontinuity", "method": {"name": "the GLLB-SC potential, starting from the crystal as relaxed in r²SCAN+rVV10", "program": "GPAW 26.7.0", "run_in": "GLLB-SC", "in_general": "Kuisma and colleagues' potential (2010) models exact exchange, and jumps when an electron is added. It runs self-consistently on the ground state's structure, in any antiferromagnetic order, without spin–orbit coupling. Against measured gaps (Tran and Blaha's list, 2017), at measured cells, ours err by 0.35 eV without bias for 29 common s–p semiconductors. They average 0.8 eV too high for 19 wide-gap insulators, and 0.9 too low for four copper(I) compounds. GPAW gives the levels and the discontinuity, and our own scripts find the band edges. Any check in JDFTx uses pseudopotentials from an atomic solver of our own, since it can't read GPAW's files."}, "values": {"band_gap_in_GLLB-SC_in_eV": 2.17, "excess_of_the_least_direct_gap_over_the_band_gap_in_GLLB-SC_in_eV": 0.05}, "structure": {"cell": {"a": 14.928, "b": 12.868, "c": 9.944, "beta": 100.68}, "sites": [["K", "4a", 0, 0.0687, 0], ["K", "4a", 0.1174, 0.4192, 0.7527], ["K", "4a", 0.2453, 0.0758, 0.6643], ["Nb", "4a", 0.1996, 0.2265, 0.2715], ["Nb", "4a", 0.3851, 0.2927, 0.0865], ["As", "4a", 0.4619, 0.1501, 0.8164], ["Se", "4a", 0.0391, 0.1704, 0.6717], ["Se", "4a", 0.0881, 0.3115, 0.0707], ["Se", "4a", 0.1184, 0.3494, 0.4265], ["Se", "4a", 0.127, 0.0751, 0.3305], ["Se", "4a", 0.2031, 0.2017, 0.0107], ["Se", "4a", 0.2995, 0.4658, 0.0251], ["Se", "4a", 0.3088, 0.4064, 0.2503], ["Se", "4a", 0.3334, 0.2465, 0.4824], ["Se", "4a", 0.3695, 0.1548, 0.293], ["Se", "4a", 0.393, 0.3168, 0.8251], ["Se", "4a", 0.3957, 0.0916, 0.0096]], "relaxed_in": "r²SCAN+rVV10", "starting_structure": "a measured one from the Crystallography Open Database"}, "notes_on_the_results": {"notes": ["Band gap in GLLB-SC, by GPAW, on the structure that r²SCAN+rVV10 gave: 2.17 eV, indirect, from a point near k = (0.4, 0, 0.38) to a point near k = (0.84, 0.04, −0.57). At their nearest, the two edges' k-points lie 0.20 Å⁻¹ apart. The least direct gap is 2.22 eV, at a point near k = (0.66, 0.06, 0.39). Here k is in the reciprocal axes of the conventional cell.", "The Kohn–Sham levels lie 1.51 eV apart, and the derivative discontinuity raises the empty ones by 0.66 eV.", "Band gap in r²SCAN+rVV10 itself, by our DFT code in the ground state: 1.42 eV, indirect, from a point near k = (0, 0.6, 0) to a point near k = (0.85, 0, −0.54)."]}, "run_times": {"this_calculation": ["GPAW, GLLB-SC ground state and band-edge search (34 atoms, 12 k-points): 82 min on 16 vCPUs (AMD EPYC)."]}}